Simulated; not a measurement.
{"formula": "Ni(NO3)2·2H2O", "space_group": "P2_1/c", "property": "lattice thermal conductivity", "of": {"temperature_K": 600}, "method": {"name": "the phonons' Boltzmann equation with three-phonon, four-phonon and isotope scattering but none by spins, and wave-like tunnelling between branches, on forces from r²SCAN+U+rVV10", "program": "The DFT code, phono3py 4.13 and FourPhonon 1.3, with our own scripts for the force constants", "known_error": "In our tests near 300 K, some in PBEsol, crystals that were too anharmonic for this method or had imaginary modes came out at 0.3 to 4 times the measured value."}, "notes": ["The crystal is taken as perfectly ordered, and any mixing of its elements on one kind of site, as in a solid solution, would usually lower the conductivity, and greatly if their masses differ widely.", "The forces are those of the ferromagnetic state that was calculated, at 0 K. Heat that the spins carry is left out, and so is their scattering of phonons. That scattering would lower the lattice's part, above all where the spins are disordered. In our test at 300 K, MnF₂, MnO and MnTe, and NiO and Fe₂O₃ with a U, came out at 0.7 to 1.4 times their measured conductivities, but Cr₂O₃ at 3.4 times.", "An element's sites are numbered in the order in which the structure lists them.", "Wavevectors q are in the reciprocal axes of the conventional cell.", "The remaining notes are on the crystal's structure and ground state.", "In our tests on oxides of divalent Mn or Ni, the gap in r²SCAN with a U was mostly too narrow, by up to 1.8 eV.", "r²SCAN+U+rVV10 can choose the wrong magnetic order, or give one to a crystal that really has none."], "caution": "Some of these results are doubtful; see the notes after them.", "values": {"conductivity_W_per_m_K": null}, "structure": {"cell": {"a": 5.606, "b": 5.816, "c": 8.325, "beta": 90.64}, "sites": [["Ni", "2a", 0, 0, 0], ["N", "4e", 0.2499, 0.1533, 0.2984], ["H", "4e", 0.2178, 0.6678, 0.1127], ["H", "4e", 0.4114, 0.7154, 0.512], ["O", "4e", 0.0468, 0.1182, 0.235], ["O", "4e", 0.2429, 0.7571, 0.51], ["O", "4e", 0.2593, 0.2284, 0.9272], ["O", "4e", 0.4323, 0.0774, 0.2406]], "relaxed_in": "r²SCAN+U+rVV10 (U = 2.4 eV on Ni)", "starting_structure": "a calculated one from the Materials Project"}, "ground_state": {"method": "r²SCAN+U+rVV10", "program": "dft", "energy_above_hull_meV_per_atom": 0, "magnetic_order": "ferromagnetic", "kind_of_order_is_decided_in_this_method": false}, "notes_on_the_results": {"notes": ["The conductivity isn't settled, since at 600 K the calculated widths of its phonons are on average 74.5% of their frequencies, counting none as over 100%, and we trust this perturbation theory only up to 8%. Without four-phonon scattering, whose calculated rates are unsure once they are so high, the mean width would be 10.4%. The fitted force constants give no imaginary phonon.", "Much of the heat would pass by tunnelling between modes, which this method overestimates in a crystal of weakly bound layers, chains or molecules. The solution itself came to 2.00 W/(m K), as a mean over directions. That and the figures below may be far off, and count as no values. In our tests, crystals that were too anharmonic mostly came out at 0.4 to 0.9 times their measured conductivities, but CuI at 4 times. The force constants were fitted to the forces in 70 randomly displaced supercells, with Born charges found by perturbation theory with PBEsol+U, on the crystal as relaxed in that, with a U of 6.2 eV on Ni.", "By direction, the solution came to 2.80 W/(m K) along a, 1.03 along b and 2.19 along c, and its principal values are 1.03, 1.98 and 3.00. The lowest lies along b. The lowest isn't settled, since much of it is tunnelling between modes, which this method overestimates across weakly bound layers or chains.", "The heat capacity is 3.41 MJ/(m³ K). In displacements as large as classical thermal motion's, the cubic forces are 20% of the harmonic ones. The strongest bonds set that figure, which says little of a loosely held atom. Over all the modes, most of which carry little heat, the phonons' widths are on average 74.5% of their frequencies, and would be 10.4% without four-phonon scattering. Four-phonon collisions make 75% of the scattering of those that carry the heat.", "Half of the heat is carried by phonons below 49 cm⁻¹, and nine tenths below 121, in a spectrum that reaches 3685 and whose widest gap runs from 1654 to 3563. Half is carried by free paths of over 1.6 nm, in modes that hold 0.36% of the heat capacity. Half is carried by phonons that are faster than 2.9 km/s, and half by those that live longer than 0.52 ps. These medians follow whichever modes still carry the heat, so more scattering can raise them.", "By frequency, in steps of 50 cm⁻¹ from zero, the shares of the heat are 53, 34, 4, 1, 2 and 1%, with 5% above 300. By branch, counted from the lowest at each wavevector, the first 6 carry 28, 26, 30, 3, 1 and 1%, and the other 84 together 11%.", "These are the 8 modes with the largest shares of the heat on this mesh of 175 wavevectors, each with its number of equivalent wavevectors, its frequency, speed and lifetime, and their joint share: branch 3 at q = (0, 1/5, 0), ×2, 49 cm⁻¹, 4.0 km/s, 1.4 ps, 6.8%; branch 3 at q = (0, 0, 1/5), ×2, 37 cm⁻¹, 4.4 km/s, 1.8 ps, 6.7%; branch 1 at q = (0, 0, 1/5), ×2, 25 cm⁻¹, 3.1 km/s, 3.1 ps, 5.9%; branch 3 at q = (1/7, 0, 0), ×2, 42 cm⁻¹, 4.7 km/s, 0.95 ps, 4.3%; branch 3 at q = (0, 1/5, 1/5), ×4, 67 cm⁻¹, 3.9 km/s, 0.46 ps, 3.2%; branch 2 at q = (1/7, 1/5, 0), ×4, 47 cm⁻¹, 3.2 km/s, 0.64 ps, 3.0%; branch 2 at q = (0, 1/5, 0), ×2, 39 cm⁻¹, 3.2 km/s, 0.93 ps, 2.9%; branch 2 at q = (1/7, 0, 0), ×2, 27 cm⁻¹, 3.2 km/s, 1.3 ps, 2.8%. The modes nearest Γ also stand for the longer waves that the mesh misses, so their shares, and those of the lowest frequencies, depend on the mesh. The four-phonon rates are sampled at random, so the lifetime and share of a mode that is scattered mostly that way can be far off.", "It would be 33% higher without four-phonon scattering, the same with one isotope of each element, and the same by relaxation times. Tunnelling between modes gives 93% of it, or 1.9 W/(m K), which is left out of the shares of the heat above. In grains of 100 nm, whose walls scatter every phonon, it is 2.00 W/(m K), or 100% as much. That includes 1.9 W/(m K) of tunnelling, which was calculated again with the walls' scattering added to the modes' widths. Of the heat in those grains, tunnelling aside, half is carried below 49 cm⁻¹ and nine tenths below 125, and the lowest three branches carry 83%. Tunnelling isn't calculated again for the mean values without four-phonon scattering and with one isotope of each element, but is held at 1.9 W/(m K).", "By the fitted force constants, the lowest optical mode at Γ is 88 cm⁻¹, with 79% of its kinetic energy on O (42% on O4 and 17% on O3) and 20% on N; and the lowest mode of the waves that double the cell, at q = (0, 0, 1/2), is 57 cm⁻¹, with 62% of its kinetic energy on O (16% on O3 and 16% on O1), 23% on Ni and 14% on N. A mode can be low because its atoms are heavy, so these shares needn't show which atom is held most loosely.", "At 600 K its phonons are strongly damped. Heat then also shifts their frequencies, which is left out, and can change the value by a third or more. The widths and the four-phonon share may be too high, and the conductivity too low, since the crystal has stiff bonds, with phonons up to 3685 cm⁻¹, and where such bonds swing, as in a molecular ion, this method can overstate four-phonon scattering. Hydrogen's zero-point motion is large, and its effect on the force constants is left out. In our test, r²SCAN gave LiH 1.5 times its measured conductivity, and NaH 3 times a pressed pellet's.", "A separate calculation of its harmonic spectrum, by frozen waves, found no imaginary mode at its own wavevectors.", "The remaining notes are on the crystal's structure and ground state.", "The magnetic order is undecided, since the lowest states are too close to rank with confidence.", "The gap depends on the order: in r²SCAN+U+rVV10 and on the same k-points, another state, with opposed spins and no net moment, has a gap that is 0.10 eV wider."]}, "run_times": {"this_property": ["Drawing of randomly displaced supercells: 4 s on 4 vCPUs (AMD EPYC).", "r²SCAN+U+rVV10 single point, 27 runs (spin-polarised): from 38 s (90 atoms, 2×2×2 k-mesh) to 5.5 min (150 atoms, 3 k-points) on 4 vCPUs, summing to 42 min.", "r²SCAN+U+rVV10 single point, 40 runs (spin-polarised): from 12 s (120 atoms, 4 k-points) to 70 s (150 atoms, 3 k-points) on 16 vCPUs, summing to 18 min.", "r²SCAN+U+rVV10 single point, 7 runs (spin-polarised): from 4 s (120 atoms, 2×2×2 k-mesh) to 5 s (150 atoms, 6 k-points) on one H100 GPU, summing to 29 s.", "PBEsol+U single point (30 atoms, 36 k-points, spin-polarised): 14 s on 4 vCPUs (Intel Xeon 6975P-C).", "PBEsol+U relaxation, 2 runs (30 atoms, spin-polarised): 30 s (36 k-points, 12 steps) and 80 s (140 k-points, 2 steps) on 4 vCPUs.", "PBEsol+U single point with band energies, 2 runs (30 atoms, 140 k-points, spin-polarised): 28 s (bands at 5 k-points) and 56 s (bands at 96 k-points) on 4 vCPUs (AMD EPYC 9R45).", "PBEsol+U DFPT permittivity and Born charges with their ground state (30 atoms, 36 k-points, further k-points of its own for the field's response, spin-polarised): 2.0 min on 4 vCPUs (Intel Xeon 6975P-C).", "phono3py and FourPhonon, phonon Boltzmann transport with three-phonon scattering and randomly sampled four-phonon processes, after a fit of force constants to given forces (30 atoms, 175 three-phonon q-points): 6.5 min on 16 vCPUs (Intel Xeon).", "Together these used 9.8 vCPU-hours and 29 s of an H100."]}}